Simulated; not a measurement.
{"material": "amorphous SiO₂/largely crystalline HfO₂ with an oxide layer of Li, at 3.6×10¹⁴ cations/cm²", "family": "thinner and thicker dipole layers between amorphous silica and largely crystalline hafnia", "design": {"dopant": "Li", "codopant": null, "share": 50, "cations": 4}, "added_cations_1e14_per_cm2": {"Li": 3.63}, "method": "Learned potentials made this structure. NEP89 quenched the two films, and PET-MAD relaxed them, and then, with every mass set to 25 u, melted the middle of the stack at 5000 K, held it at 3200 K for 4.5 ps, cooled it to 1400 K in 9 ps and then to 100 K, and relaxed it. r²SCAN at 500 eV (PAW, Γ point, dipole correction) then relaxed it for up to 12 steps, towards 0.12 eV/Å. Atoms tagged 0 stayed where the potentials put them, and those tagged 2 moved as one body. The undoped stacks' and crystalline oxides' values were calculated beforehand in the DFT code, with the same PAW files. A threshold shift is the vacuum step of a blank, which is the same stack with a layer of HfO₂, less this stack's. The blank's layer has as many cations as this one. What HSE06 adds to the blank is taken from a blank with eight. No cell was tested for whether bonds still join the silica to the hafnia.", "check_against_measurements": "At this dose the method failed its check. With La, Al and Y, mean shifts from the blank were 0.165 V off, where predicting no shift gives 0.166, though the three came out in the measured order. From the stack with no layer, which wasn't the check's zero, they were 0.05 V off. The measured values were interpolated or scaled from other doses, and the other elements and quantities are unchecked at this one. No measured shift was compared for Li.", "limits": "There is no silicon channel, gate metal or fixed charge, and the layer was put at the interface by hand. The potentials have no explicit long-range electrostatics. PET-MAD's energies favour large dipoles more than r²SCAN's do, so it probably exaggerates differences between layers. The slab's free faces can set its gap. The melt's height is fixed by an assumed volume for each oxide, which the added thickness mostly repeats.", "note": "This is one small glass. Its step scatters from glass to glass by 0.6 to 1.2 V, depending on the layer, so only the mean of many is a prediction. A state's shares are as the DFT code divides it among the atoms, and another division would give other shares.", "zero_of_the_shifts": "The blank only adds HfO₂ to HfO₂, which should shift nothing, yet its vacuum step lies 0.21 ± 0.05 V from that of the stack with no layer, for an unknown cause. So the zero of these shifts is unsure by about that much, and those from the blank were mostly more negative than the measured ones.", "threshold_shift_of_all_cells_V": {"mean": -0.721, "standard_error": 0.085, "cells": 127, "mean_from_the_stack_with_no_layer": -0.509}, "r2SCAN": {"vacuum_step_hafnia_less_silica_eV": 0.17, "slab_gap_eV": 3.996, "highest_filled_state_shares": {"Si": 0.0, "O": 0.95, "Hf": 0.05, "Li": 0.0}, "lowest_empty_state_shares": {"Si": 0.22, "O": 0.7, "Hf": 0.06, "Li": 0.03}, "threshold_shift_V": -2.109, "largest_force_left_eV_per_angstrom": 0.105, "dopants": {"Li": {"effective_coordination_number": 3.38, "oxygen_bond_angstrom": 1.996, "share_of_its_oxygens_on_Si": 0.47, "share_of_its_oxygens_on_Hf": 0.67}}, "Si_O_Si_bridges": 43, "oxygens_on_one_Si": 10, "O_O_bonds": 0}, "structure_from_the_learned_potentials": {"cell_angstrom": [10.5, 10.5, 27.0], "elements": "Si O O Si O O O O O O O O O O Si O O O O Si O Si O Si O O O Si O O Si O Si Si O O O O O Si O O Si Si Si Si Si O O O O O O Si Si O O O Si Si Si Si O O O O O O Si Si O O O O O Hf O O Hf Hf O O O Hf Hf O Hf O Hf O O Hf O O O O O O O O O O Hf Hf O Hf O Hf Hf Hf O O Hf O O O O O O O O Hf O O O O O O Hf O O Hf O Hf Hf O Hf O Hf Hf Hf O O O Li Li O Li O Li", "tags": "011000001100101101111111010100100110011011101011111001101100001100000110122221121212221222111222221221211121111121112211121121211222111122212122111111", "positions_angstrom": [[5.218, 5.362, 7.956], [1.806, 6.086, 11.308], [7.928, 4.142, 9.471], [4.324, 3.213, 6.067], [1.137, 1.319, 5.883], [6.629, 0.207, 6.086], [0.399, 10.289, 8.037], [4.559, 6.758, 7.397], [1.602, 5.443, 8.841], [4.289, 9.895, 12.764], [2.836, 3.386, 5.426], [2.194, 7.564, 6.613], [0.823, 8.064, 9.856], [7.838, 1.337, 8.203], [1.397, 3.798, 9.04], [9.878, 5.867, 10.092], [4.456, 1.588, 6.196], [9.046, 9.563, 9.473], [6.744, 8.999, 12.523], [4.914, 3.206, 11.927], [5.515, 5.69, 9.505], [4.238, 9.93, 9.373], [3.168, 0.188, 10.358], [7.407, 3.911, 10.982], [0.028, 6.51, 5.465], [0.035, 2.389, 12.944], [10.154, 7.907, 7.618], [0.92, 6.442, 9.986], [5.563, 3.87, 5.191], [4.366, 4.037, 7.49], [2.394, 0.546, 14.563], [4.326, 9.26, 6.245], [7.028, 4.199, 5.893], [9.348, 4.722, 9.016], [8.469, 0.713, 13.037], [3.38, 8.829, 8.609], [7.637, 2.713, 6.101], [7.138, 7.667, 10.33], [3.895, 1.959, 11.902], [1.472, 2.885, 6.162], [4.149, 4.493, 11.278], [7.078, 0.085, 10.438], [6.634, 9.109, 10.923], [0.607, 7.782, 6.295], [2.594, 4.688, 11.619], [0.201, 0.11, 6.416], [9.185, 1.856, 12.196], [7.112, 5.371, 11.581], [1.94, 3.532, 10.573], [8.471, 5.548, 16.158], [5.115, 9.104, 10.401], [1.792, 2.91, 7.753], [9.182, 0.542, 6.104], [6.145, 6.444, 10.813], [8.353, 0.555, 9.583], [9.522, 5.233, 7.514], [6.156, 2.907, 10.929], [2.423, 4.283, 13.168], [10.381, 8.952, 8.85], [7.81, 1.194, 6.601], [5.103, 0.162, 6.638], [3.623, 8.076, 7.184], [10.33, 3.463, 9.181], [9.293, 1.42, 10.602], [5.194, 0.178, 8.245], [0.514, 9.245, 5.581], [6.644, 5.122, 7.188], [0.252, 3.848, 5.689], [9.777, 5.136, 5.927], [3.4, 0.421, 11.963], [2.035, 0.447, 12.903], [8.309, 4.967, 5.205], [0.13, 5.181, 14.314], [5.392, 8.488, 19.984], [5.393, 5.769, 19.8], [1.895, 7.024, 21.381], [1.894, 5.77, 19.8], [5.43, 3.315, 16.469], [9.769, 6.856, 15.517], [5.39, 1.768, 21.373], [3.111, 7.323, 13.891], [3.64, 0.475, 21.738], [3.65, 9.521, 18.099], [7.141, 9.606, 20.27], [0.142, 4.361, 20.287], [1.889, 3.243, 19.991], [4.814, 8.167, 13.469], [7.138, 2.915, 21.807], [8.888, 1.768, 21.376], [8.891, 3.246, 19.994], [0.335, 9.99, 18.076], [2.122, 0.064, 17.392], [0.212, 4.497, 18.16], [7.14, 8.17, 21.803], [1.885, 0.52, 19.786], [8.895, 5.774, 19.806], [8.888, 0.521, 19.787], [1.893, 8.49, 19.983], [3.761, 4.316, 18.225], [0.139, 2.915, 21.809], [5.39, 0.517, 19.786], [3.608, 1.587, 14.577], [3.641, 4.358, 20.28], [7.891, 9.62, 14.14], [4.122, 5.401, 15.59], [5.279, 5.302, 17.459], [3.643, 8.172, 21.802], [5.424, 9.163, 17.033], [2.252, 5.83, 14.839], [0.409, 3.093, 14.863], [7.049, 9.431, 18.172], [2.107, 3.8, 15.677], [5.392, 7.022, 21.382], [5.301, 7.211, 17.261], [1.129, 1.18, 15.388], [3.025, 1.805, 17.634], [7.138, 0.474, 21.742], [3.645, 5.727, 21.754], [5.53, 0.681, 16.862], [2.757, 9.813, 15.552], [1.192, 6.764, 16.197], [3.642, 9.606, 20.266], [6.995, 4.314, 18.194], [9.276, 8.003, 17.014], [7.142, 5.727, 21.76], [5.129, 6.934, 11.95], [8.892, 8.493, 19.992], [9.467, 2.898, 16.125], [8.899, 4.212, 17.464], [5.392, 3.242, 19.988], [0.15, 5.727, 21.763], [1.888, 1.768, 21.374], [8.482, 3.358, 12.062], [4.929, 2.061, 17.981], [8.908, 9.79, 17.519], [6.02, 8.868, 15.027], [0.143, 9.608, 20.268], [0.137, 0.473, 21.743], [8.894, 7.025, 21.388], [4.161, 3.419, 14.976], [7.141, 4.36, 20.285], [5.371, 3.542, 13.413], [3.639, 2.916, 21.803], [0.146, 8.171, 21.802], [9.477, 4.981, 12.762], [1.622, 2.253, 12.045], [9.094, 8.088, 14.11], [2.032, 3.545, 17.758], [8.442, 0.002, 15.809], [1.235, 6.227, 18.071]]}, "structure_after_r2SCAN": {"cell_angstrom": [10.5, 10.5, 27.0], "elements": "Si O O Si O O O O O O O O O O Si O O O O Si O Si O Si O O O Si O O Si O Si Si O O O O O Si O O Si Si Si Si Si O O O O O O Si Si O O O Si Si Si Si O O O O O O Si Si O O O O O Hf O O Hf Hf O O O Hf Hf O Hf O Hf O O Hf O O O O O O O O O O Hf Hf O Hf O Hf Hf Hf O O Hf O O O O O O O O Hf O O O O O O Hf O O Hf O Hf Hf O Hf O Hf Hf Hf O O O Li Li O Li O Li", "tags": "011000001100101101111111010100100110011011101011111001101100001100000110122221121212221222111222221221211121111121112211121121211222111122212122111111", "positions_angstrom": [[5.218, 5.362, 7.956], [1.784, 6.112, 11.28], [7.889, 4.14, 9.468], [4.324, 3.213, 6.067], [1.137, 1.319, 5.883], [6.629, 0.207, 6.086], [0.399, 10.289, 8.037], [4.559, 6.758, 7.397], [1.558, 5.444, 8.82], [4.109, 9.894, 12.726], [2.836, 3.386, 5.426], [2.194, 7.564, 6.613], [0.81, 8.066, 9.851], [7.838, 1.337, 8.203], [1.358, 3.801, 9.03], [9.842, 5.872, 10.07], [4.456, 1.588, 6.196], [9.041, 9.563, 9.463], [6.589, 9.034, 12.535], [4.819, 3.203, 11.926], [5.503, 5.68, 9.506], [4.196, 9.964, 9.368], [3.092, 0.224, 10.305], [7.321, 3.908, 10.963], [0.028, 6.51, 5.465], [-0.088, 2.391, 12.943], [10.154, 7.907, 7.618], [0.884, 6.443, 9.973], [5.563, 3.87, 5.191], [4.366, 4.037, 7.49], [2.125, 0.586, 14.509], [4.326, 9.26, 6.245], [7.028, 4.199, 5.893], [9.312, 4.716, 9.014], [8.311, 0.736, 13.031], [3.38, 8.829, 8.609], [7.637, 2.713, 6.101], [7.07, 7.687, 10.352], [3.781, 1.973, 11.884], [1.472, 2.885, 6.162], [4.079, 4.503, 11.268], [7.042, 0.066, 10.416], [6.552, 9.124, 10.942], [0.607, 7.782, 6.295], [2.529, 4.706, 11.607], [0.201, 0.11, 6.416], [9.075, 1.854, 12.203], [7.072, 5.38, 11.579], [1.873, 3.549, 10.566], [8.211, 5.591, 16.045], [5.044, 9.133, 10.408], [1.792, 2.91, 7.753], [9.182, 0.542, 6.104], [6.087, 6.457, 10.828], [8.326, 0.542, 9.586], [9.522, 5.233, 7.514], [6.055, 2.923, 10.908], [2.311, 4.299, 13.144], [10.381, 8.952, 8.85], [7.81, 1.194, 6.601], [5.103, 0.162, 6.638], [3.623, 8.076, 7.184], [10.292, 3.45, 9.146], [9.232, 1.42, 10.614], [5.194, 0.178, 8.245], [0.514, 9.245, 5.581], [6.644, 5.122, 7.188], [0.252, 3.848, 5.689], [9.777, 5.136, 5.927], [3.249, 0.445, 11.928], [1.855, 0.474, 12.825], [8.309, 4.967, 5.205], [-0.108, 5.235, 14.242], [5.051, 8.528, 19.937], [5.052, 5.809, 19.753], [1.554, 7.063, 21.334], [1.553, 5.81, 19.753], [5.114, 3.348, 16.458], [9.53, 6.921, 15.486], [5.049, 1.808, 21.326], [2.921, 7.347, 13.819], [3.299, 0.515, 21.691], [3.305, 9.55, 18.048], [6.8, 9.646, 20.223], [-0.199, 4.4, 20.24], [1.548, 3.283, 19.944], [4.641, 8.178, 13.446], [6.798, 2.955, 21.76], [8.548, 1.808, 21.329], [8.551, 3.286, 19.948], [0.015, 10.023, 18.033], [1.792, 0.1, 17.331], [-0.115, 4.555, 18.095], [6.8, 8.21, 21.756], [1.544, 0.559, 19.739], [8.555, 5.814, 19.759], [8.548, 0.561, 19.74], [1.553, 8.53, 19.936], [3.412, 4.37, 18.177], [-0.202, 2.954, 21.762], [5.049, 0.557, 19.739], [3.322, 1.649, 14.533], [3.301, 4.398, 20.233], [7.673, 9.684, 14.175], [3.852, 5.439, 15.542], [4.954, 5.34, 17.447], [3.302, 8.211, 21.755], [5.092, 9.196, 16.998], [2.004, 5.888, 14.79], [0.145, 3.153, 14.855], [6.711, 9.445, 18.13], [1.834, 3.86, 15.635], [5.052, 7.062, 21.335], [4.981, 7.247, 17.17], [0.852, 1.217, 15.325], [2.692, 1.836, 17.593], [6.798, 0.513, 21.696], [3.304, 5.766, 21.708], [5.212, 0.714, 16.828], [2.48, 9.849, 15.49], [0.955, 6.838, 16.143], [3.302, 9.646, 20.219], [6.684, 4.384, 18.144], [8.977, 8.017, 16.99], [6.802, 5.766, 21.713], [5.049, 6.924, 11.944], [8.552, 8.532, 19.945], [9.172, 2.96, 16.074], [8.577, 4.282, 17.397], [5.051, 3.282, 19.941], [-0.191, 5.767, 21.716], [1.548, 1.808, 21.327], [8.356, 3.347, 12.067], [4.589, 2.072, 17.953], [8.589, 9.797, 17.528], [5.791, 8.913, 15.006], [-0.197, 9.648, 20.221], [-0.204, 0.513, 21.696], [8.554, 7.065, 21.341], [3.916, 3.47, 14.922], [6.8, 4.4, 20.238], [5.242, 3.532, 13.421], [3.299, 2.956, 21.756], [-0.194, 8.211, 21.755], [9.024, 5.126, 12.854], [1.532, 2.356, 12.122], [8.897, 8.175, 14.088], [1.707, 3.58, 17.734], [8.159, 0.081, 15.846], [0.947, 6.237, 18.016]]}, "run_times": ["melt and quench of 2 cells with the learned potential PET-MAD, 64 runs (150 atoms): 2,123 to 4,184 s each on 4 vCPUs (AMD EPYC, Intel Xeon).", "r²SCAN relaxation, 127 runs (150 atoms): 63 to 584 s each on 16 vCPUs (AMD EPYC, Intel Xeon).", "HSE06 single point, 4 runs (150 atoms): 293 to 664 s each on 16 vCPUs (AMD EPYC)."]}